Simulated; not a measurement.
{"material": "amorphous SiO₂/largely crystalline HfO₂ with an oxide layer of 50% Lu and 50% V", "family": "dipole layers between amorphous silica and largely crystalline hafnia", "design": {"dopant": "V", "codopant": "Lu", "share": 50}, "added_cations_1e14_per_cm2": {"Lu": 3.63, "V": 3.63}, "method": "Learned potentials made this structure. NEP89 quenched the two films, and PET-MAD relaxed them, and then, with every mass set to 25 u, melted the middle of the stack at 5000 K, held it at 3200 K for 4.5 ps, cooled it to 1400 K in 9 ps and then to 100 K, and relaxed it. r²SCAN at 500 eV (PAW, Γ point, dipole correction) then relaxed it for up to 12 steps, towards 0.12 eV/Å. Atoms tagged 0 stayed where the potentials put them, and those tagged 2 moved as one body. The undoped stacks' and crystalline oxides' values were calculated beforehand in the DFT code, with the same PAW files. A threshold shift is the vacuum step of a blank, which is the same stack with a layer of HfO₂, less this stack's.", "check_against_measurements": "This method missed its check: for six elements, differences between mean shifts were 0.32 V off, where 0.25 was allowed and predicting no change gives 0.44. That supports a large change's direction, and not its size. The other quantities are unchecked. No measured shift was compared for Lu. No measured shift was compared for V.", "limits": "There is no silicon channel, gate metal or fixed charge, and the layer was put at the interface by hand. The potentials have no explicit long-range electrostatics. PET-MAD's energies favour large dipoles more than r²SCAN's do, so it probably exaggerates differences between layers. The slab's free faces can set its gap. The melt's height is fixed by an assumed volume for each oxide, which the added thickness mostly repeats.", "note": "This is one small glass. Its step scatters from glass to glass by 0.6 to 1.2 V, depending on the layer, so only the mean of many is a prediction. A state's shares are as the DFT code divides it among the atoms, and another division would give other shares.", "zero_of_the_shifts": "The blank only adds HfO₂ to HfO₂, which should shift nothing, yet its vacuum step lies 0.26 ± 0.05 V from that of the stack with no layer, for an unknown cause. So the zero of these shifts is unsure by about that much, and those from the blank were mostly more negative than the measured ones. This layer's mean shift is negative from the blank and positive from the stack with no layer, so the calculation doesn't show which way it moves a threshold.", "threshold_shift_of_all_cells_V": {"mean": -0.132, "standard_error": 0.076, "cells": 128, "mean_from_the_stack_with_no_layer": 0.132}, "r2SCAN": {"vacuum_step_hafnia_less_silica_eV": -1.068, "slab_gap_eV": 1.658, "highest_filled_state_shares": {"O": 0.94, "Si": 0.0, "Hf": 0.05, "V": 0.0, "Lu": 0.0}, "lowest_empty_state_shares": {"O": 0.26, "Si": 0.01, "Hf": 0.01, "V": 0.72, "Lu": 0.0}, "threshold_shift_V": -0.349, "largest_force_left_eV_per_angstrom": 0.115, "dopants": {"Lu": {"effective_coordination_number": 5.28, "oxygen_bond_angstrom": 2.182, "share_of_its_oxygens_on_Si": 0.45, "share_of_its_oxygens_on_Hf": 0.55}, "V": {"effective_coordination_number": 3.97, "oxygen_bond_angstrom": 1.733, "share_of_its_oxygens_on_Si": 0.38, "share_of_its_oxygens_on_Hf": 0.44}}, "Si_O_Si_bridges": 41, "oxygens_on_one_Si": 14, "O_O_bonds": 0}, "structure_from_the_learned_potentials": {"cell_angstrom": [10.5, 10.5, 30.0], "elements": "O O O O O O Si O O O O O Si Si O O Si O O Si O O Si Si O O O Si O Si Si O O O O O Si O O O Si O O Si Si Si O Si Si Si Si Si O O Si Si O O O O O Si O O Si O O O O O O O Hf O Hf Hf O Hf Hf Hf O Hf O O O O O O O Hf Hf O Hf Hf O O O O Hf O O O Hf O O O O Hf O O O O O Hf O O O Hf Hf Hf O Hf O O O Hf Hf O O O O O O O O O O Hf Hf O O O Hf O O O O V Lu O V O O O O O Lu Lu V O O V Lu O O O O O", "tags": "110111010000111101000011111101010110011010100010111110011111100110000001211121212222122121212111212211212112111221112111122221221122122221211122111111111111111111111111", "positions_angstrom": [[8.188, 4.065, 12.625], [2.054, 10.157, 12.948], [5.738, 10.232, 6.517], [5.36, 5.29, 16.832], [2.95, 4.743, 12.474], [4.831, 2.966, 8.644], [6.43, 6.566, 7.746], [9.694, 6.019, 11.625], [1.25, 0.537, 7.631], [0.655, 1.933, 5.51], [3.642, 8.702, 6.956], [6.142, 5.999, 9.267], [6.027, 2.683, 9.772], [5.288, 7.033, 10.234], [10.04, 1.409, 9.351], [2.695, 8.133, 14.244], [0.728, 7.141, 8.147], [2.338, 1.96, 9.585], [9.621, 7.134, 5.6], [8.644, 1.46, 8.485], [10.139, 5.967, 7.904], [3.02, 0.403, 5.838], [4.39, 5.406, 12.831], [7.263, 0.696, 13.452], [6.301, 8.217, 10.775], [6.563, 2.003, 12.805], [9.016, 8.403, 10.906], [1.808, 3.92, 13.267], [0.461, 9.756, 5.405], [6.078, 3.861, 17.064], [0.999, 1.764, 8.667], [4.746, 6.33, 11.575], [2.16, 6.698, 7.494], [0.735, 7.318, 9.758], [6.269, 3.82, 10.868], [4.944, 6.432, 7.031], [1.363, 0.512, 6.014], [7.518, 2.365, 9.247], [7.555, 10.172, 12.222], [7.773, 0.113, 8.259], [3.93, 1.706, 9.282], [8.379, 9.39, 6.088], [9.628, 5.439, 14.287], [7.14, 9.61, 7.145], [4.124, 10.233, 6.895], [3.674, 7.267, 7.666], [5.037, 1.522, 10.484], [10.28, 2.947, 6.495], [10.306, 7.422, 11.076], [7.591, 8.593, 11.751], [1.433, 8.725, 13.462], [6.68, 3.55, 12.403], [0.368, 3.943, 12.552], [0.056, 8.493, 7.551], [9.87, 8.713, 6.098], [3.802, 7.392, 15.165], [8.641, 1.397, 14.155], [0.882, 7.893, 12.209], [2.27, 2.367, 13.027], [4.872, 0.175, 17.273], [5.555, 4.352, 13.228], [9.252, 5.818, 6.548], [8.962, 2.128, 7.033], [7.685, 7.713, 13.089], [9.566, 4.87, 12.759], [9.746, 4.379, 5.904], [3.961, 7.389, 9.262], [6.796, 8.162, 7.809], [7.65, 5.815, 6.953], [4.055, 0.388, 8.389], [0.745, 3.134, 7.81], [4.25, 6.126, 14.255], [5.148, 6.716, 23.065], [8.749, 4.237, 20.194], [5.19, 0.39, 19.434], [8.58, 5.853, 19.03], [5.147, 2.832, 24.538], [6.908, 8.334, 20.447], [3.397, 4.128, 24.168], [1.604, 0.445, 19.273], [1.648, 2.833, 24.541], [6.898, 9.38, 24.166], [10.398, 0.35, 22.78], [6.897, 2.879, 22.584], [8.621, 9.513, 20.652], [5.15, 8.085, 24.536], [5.147, 0.025, 24.59], [3.393, 9.906, 19.255], [3.395, 2.878, 22.583], [1.662, 6.958, 17.863], [3.397, 9.379, 24.166], [1.533, 8.765, 17.368], [6.895, 4.129, 24.168], [10.482, 3.111, 20.529], [6.873, 9.684, 18.762], [1.557, 4.225, 20.397], [3.397, 0.351, 22.776], [9.059, 5.165, 17.146], [8.645, 6.715, 23.066], [10.401, 8.129, 22.58], [1.482, 9.546, 20.721], [10.299, 6.945, 18.89], [10.398, 9.376, 24.167], [1.731, 1.726, 20.89], [3.398, 5.601, 22.779], [8.561, 8.652, 16.257], [5.18, 1.782, 20.946], [1.647, 6.715, 23.064], [0.258, 6.721, 16.087], [9.897, 3.113, 15.805], [6.536, 0.084, 14.719], [8.648, 8.084, 24.537], [8.647, 0.026, 24.595], [6.856, 3.081, 20.438], [5.158, 4.324, 20.608], [3.463, 7.148, 18.892], [10.398, 2.876, 22.586], [8.637, 0.531, 19.255], [10.393, 8.311, 20.475], [3.334, 3.289, 20.344], [10.288, 9.843, 18.789], [5.148, 1.466, 23.065], [3.398, 8.128, 22.581], [1.647, 5.274, 24.591], [5.147, 5.275, 24.593], [5.037, 5.777, 19.125], [1.647, 1.465, 23.068], [8.649, 2.834, 24.541], [6.872, 6.906, 18.899], [6.87, 1.683, 19.012], [8.644, 5.274, 24.594], [6.896, 5.601, 22.778], [1.63, 7.106, 20.937], [6.901, 8.129, 22.58], [1.647, 8.083, 24.535], [6.9, 0.353, 22.778], [1.648, 0.024, 24.593], [3.316, 8.347, 20.541], [10.396, 4.129, 24.17], [5.262, 9.477, 20.835], [5.127, 6.977, 20.871], [8.62, 6.954, 20.874], [8.649, 1.466, 23.069], [10.395, 5.601, 22.78], [1.761, 4.276, 14.839], [3.536, 1.159, 15.15], [3.582, 1.855, 18.874], [3.71, 1.312, 16.937], [10.436, 9.802, 16.472], [1.197, 4.785, 17.317], [10.46, 5.053, 16.147], [10.385, 1.818, 19.034], [4.738, 2.877, 16.766], [5.018, 8.207, 15.732], [2.967, 6.615, 16.334], [8.744, 0.876, 16.944], [3.274, 4.545, 16.44], [6.558, 9.386, 16.41], [2.176, 1.0, 14.046], [3.546, 4.502, 18.643], [0.157, 8.915, 14.434], [8.592, 2.128, 15.747], [9.069, 7.518, 14.607], [2.074, 0.884, 17.222], [0.862, 0.907, 14.994], [6.688, 4.22, 18.568], [7.203, 3.169, 16.109], [8.591, 1.758, 20.941]]}, "structure_after_r2SCAN": {"cell_angstrom": [10.5, 10.5, 30.0], "elements": "O O O O O O Si O O O O O Si Si O O Si O O Si O O Si Si O O O Si O Si Si O O O O O Si O O O Si O O Si Si Si O Si Si Si Si Si O O Si Si O O O O O Si O O Si O O O O O O O Hf O Hf Hf O Hf Hf Hf O Hf O O O O O O O Hf Hf O Hf Hf O O O O Hf O O O Hf O O O O Hf O O O O O Hf O O O Hf Hf Hf O Hf O O O Hf Hf O O O O O O O O O O Hf Hf O O O Hf O O O O V Lu O V O O O O O Lu Lu V O O V Lu O O O O O", "tags": "110111010000111101000011111101010110011010100010111110011111100110000001211121212222122121212111212211212112111221112111122221221122122221211122111111111111111111111111", "positions_angstrom": [[8.058, 4.05, 12.609], [1.84, 10.153, 12.858], [5.738, 10.232, 6.517], [5.195, 5.348, 16.68], [2.835, 4.803, 12.429], [4.827, 2.955, 8.625], [6.43, 6.566, 7.746], [9.516, 5.998, 11.511], [1.25, 0.537, 7.631], [0.655, 1.933, 5.51], [3.642, 8.702, 6.956], [6.142, 5.999, 9.267], [6.015, 2.673, 9.76], [5.277, 7.033, 10.222], [10.04, 1.404, 9.345], [2.539, 8.22, 14.264], [0.728, 7.141, 8.147], [2.337, 1.961, 9.581], [9.621, 7.134, 5.6], [8.644, 1.46, 8.485], [10.139, 5.967, 7.904], [3.02, 0.403, 5.838], [4.282, 5.441, 12.798], [7.139, 0.702, 13.408], [6.256, 8.242, 10.734], [6.415, 2.007, 12.789], [8.965, 8.438, 10.882], [1.682, 3.952, 13.183], [0.461, 9.756, 5.405], [5.898, 3.925, 16.953], [0.999, 1.764, 8.667], [4.716, 6.332, 11.547], [2.16, 6.698, 7.494], [0.689, 7.321, 9.762], [6.184, 3.824, 10.853], [4.944, 6.432, 7.031], [1.363, 0.512, 6.014], [7.517, 2.366, 9.254], [7.473, 10.2, 12.174], [7.773, 0.113, 8.259], [3.926, 1.706, 9.272], [8.379, 9.39, 6.088], [9.501, 5.454, 14.2], [7.14, 9.61, 7.145], [4.124, 10.233, 6.895], [3.674, 7.267, 7.666], [5.035, 1.503, 10.463], [10.28, 2.947, 6.495], [10.209, 7.398, 11.052], [7.533, 8.622, 11.711], [1.263, 8.726, 13.444], [6.546, 3.553, 12.399], [0.25, 3.976, 12.455], [0.056, 8.493, 7.551], [9.87, 8.713, 6.098], [3.661, 7.446, 15.138], [8.505, 1.409, 14.118], [0.75, 7.773, 12.255], [2.16, 2.402, 12.936], [4.708, 0.243, 17.19], [5.412, 4.356, 13.218], [9.252, 5.818, 6.548], [8.962, 2.128, 7.033], [7.595, 7.726, 13.033], [9.429, 4.877, 12.68], [9.746, 4.379, 5.904], [3.961, 7.389, 9.262], [6.796, 8.162, 7.809], [7.65, 5.815, 6.953], [4.055, 0.388, 8.389], [0.745, 3.134, 7.81], [4.127, 6.222, 14.183], [4.95, 6.88, 22.951], [8.564, 4.373, 20.067], [4.998, 0.516, 19.339], [8.394, 5.976, 18.896], [4.949, 2.996, 24.424], [6.713, 8.449, 20.337], [3.2, 4.292, 24.054], [1.406, 0.579, 19.186], [1.45, 2.997, 24.427], [6.701, 9.543, 24.052], [10.2, 0.513, 22.666], [6.7, 3.042, 22.47], [8.422, 9.649, 20.563], [4.952, 8.248, 24.422], [4.95, 0.188, 24.476], [3.193, 10.045, 19.175], [3.198, 3.041, 22.47], [1.498, 6.988, 17.805], [3.2, 9.543, 24.052], [1.333, 8.779, 17.304], [6.698, 4.292, 24.054], [10.295, 3.263, 20.418], [6.686, 9.791, 18.679], [1.371, 4.367, 20.269], [3.2, 0.514, 22.663], [8.878, 5.256, 17.028], [8.448, 6.878, 22.952], [10.203, 8.293, 22.466], [1.278, 9.685, 20.627], [10.106, 7.04, 18.781], [10.2, 9.54, 24.053], [1.551, 1.883, 20.778], [3.201, 5.765, 22.665], [8.42, 8.691, 16.245], [4.968, 1.929, 20.827], [1.449, 6.878, 22.95], [0.17, 6.729, 15.965], [9.742, 3.152, 15.748], [6.41, 0.069, 14.66], [8.45, 8.247, 24.423], [8.449, 0.189, 24.481], [6.668, 3.208, 20.322], [4.973, 4.465, 20.506], [3.298, 7.265, 18.81], [10.201, 3.04, 22.472], [8.451, 0.653, 19.172], [10.194, 8.44, 20.351], [3.145, 3.415, 20.23], [10.106, 9.953, 18.7], [4.951, 1.629, 22.952], [3.201, 8.292, 22.468], [1.45, 5.438, 24.478], [4.949, 5.438, 24.479], [4.856, 5.893, 19.019], [1.45, 1.628, 22.954], [8.451, 2.998, 24.427], [6.677, 7.014, 18.773], [6.684, 1.793, 18.913], [8.446, 5.438, 24.48], [6.698, 5.764, 22.665], [1.429, 7.244, 20.802], [6.703, 8.293, 22.467], [1.449, 8.247, 24.421], [6.702, 0.516, 22.664], [1.451, 0.188, 24.48], [3.123, 8.482, 20.43], [10.199, 4.292, 24.056], [5.077, 9.616, 20.736], [4.95, 7.113, 20.762], [8.42, 7.09, 20.749], [8.452, 1.63, 22.955], [10.198, 5.765, 22.666], [1.607, 4.293, 14.756], [3.346, 1.121, 15.068], [3.395, 1.977, 18.738], [3.52, 1.361, 16.842], [10.276, 9.89, 16.409], [1.027, 4.785, 17.246], [10.31, 5.075, 16.068], [10.192, 1.941, 18.944], [4.57, 2.919, 16.643], [4.864, 8.262, 15.73], [2.823, 6.642, 16.285], [8.563, 0.941, 16.888], [3.098, 4.574, 16.338], [6.416, 9.439, 16.396], [2.007, 1.016, 13.931], [3.364, 4.613, 18.528], [-0.026, 8.951, 14.394], [8.427, 2.18, 15.685], [8.911, 7.511, 14.612], [1.867, 0.934, 17.13], [0.702, 0.973, 14.888], [6.482, 4.302, 18.458], [7.046, 3.231, 16.017], [8.394, 1.906, 20.832]]}, "run_times": ["melt and quench of 2 cells with the learned potential PET-MAD, 64 runs (168 atoms): 2,407 to 5,410 s each on 4 vCPUs (AMD EPYC, Intel Xeon).", "r²SCAN relaxation, 128 runs (168 atoms): 108 to 1,601 s each on 16 vCPUs (AMD EPYC, Intel Xeon).", "HSE06 single point, 4 runs (168 atoms): 664 to 1,218 s each on 16 vCPUs (AMD EPYC, Intel Xeon)."]}